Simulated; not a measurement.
{"material": "amorphous SiO₂/largely crystalline HfO₂ with an oxide layer of 50% La and 50% Pm", "family": "dipole layers between amorphous silica and largely crystalline hafnia", "design": {"dopant": "La", "codopant": "Pm", "share": 50}, "added_cations_1e14_per_cm2": {"La": 3.63, "Pm": 3.63}, "method": "Learned potentials made this structure. NEP89 quenched the two films, and PET-MAD relaxed them, and then, with every mass set to 25 u, melted the middle of the stack at 5000 K, held it at 3200 K for 4.5 ps, cooled it to 1400 K in 9 ps and then to 100 K, and relaxed it. r²SCAN in our DFT code at 500 eV (PAW, Γ point, dipole correction) then relaxed it for up to 12 steps, towards 0.12 eV/Å. Atoms tagged 0 stayed where the potentials put them, and those tagged 2 moved as one body. The undoped stacks' and crystalline oxides' values were calculated beforehand in our DFT code, with the same PAW files. A threshold shift is the vacuum step of a blank, which is the same stack with a layer of HfO₂, less this stack's. The learned potential is poor for open 4f shells, so it melted La in place of Pm, and only the DFT relaxation tells the two apart. There Pm is trivalent, with its 4f electrons held in the core, so their levels are left out of the gap.", "check_against_measurements": "This method missed its check: for six elements, differences between mean shifts were 0.32 V off, where 0.25 was allowed and predicting no change gives 0.44. That supports a large change's direction, and not its size. The other quantities are unchecked. No measured shift was compared for Pm.", "limits": "There is no silicon channel, gate metal or fixed charge, and the layer was put at the interface by hand. The potentials have no explicit long-range electrostatics. PET-MAD's energies favour large dipoles more than r²SCAN's do, so it probably exaggerates differences between layers. The slab's free faces can set its gap. The melt's height is fixed by an assumed volume for each oxide, which the added thickness mostly repeats.", "note": "This is one small glass. Its step scatters from glass to glass by 0.6 to 1.2 V, depending on the layer, so only the mean of many is a prediction. A state's shares are as our DFT code divides it among the atoms, and another division would give other shares.", "caution": "Some of these results are doubtful; see the notes after them.", "zero_of_the_shifts": "The blank only adds HfO₂ to HfO₂, which should shift nothing, yet its vacuum step lies 0.26 ± 0.05 V from that of the stack with no layer, for an unknown cause. So the zero of these shifts is unsure by about that much, and those from the blank were mostly more negative than the measured ones.", "threshold_shift_of_all_cells_V": {"mean": -0.675, "standard_error": 0.064, "cells": 128, "mean_from_the_stack_with_no_layer": -0.411}, "r2SCAN": {"vacuum_step_hafnia_less_silica_eV": -2.359, "slab_gap_eV": 3.184, "highest_filled_state_shares": {"Si": 0.04, "O": 0.95, "Hf": 0.0, "Pm": 0.01, "La": 0.0}, "lowest_empty_state_shares": {"Si": 0.0, "O": 0.39, "Hf": 0.61, "Pm": 0.0, "La": 0.0}, "threshold_shift_V": 0.732, "largest_force_left_eV_per_angstrom": 1.706, "dopants": {"La": {"effective_coordination_number": 5.38, "oxygen_bond_angstrom": 2.437, "share_of_its_oxygens_on_Si": 0.58, "share_of_its_oxygens_on_Hf": 0.47}, "Pm": {"effective_coordination_number": 5.23, "oxygen_bond_angstrom": 2.346, "share_of_its_oxygens_on_Si": 0.5, "share_of_its_oxygens_on_Hf": 0.5}}, "Si_O_Si_bridges": 41, "oxygens_on_one_Si": 14, "O_O_bonds": 0}, "structure_from_the_learned_potentials": {"cell_angstrom": [10.5, 10.5, 29.0], "elements": "Si Si O O Si O O Si O Si Si Si O O O O Si Si O O O O Si O O O O O Si O Si O O O O O Si O Si O Si O O O O O O O O O Si O Si Si Si Si O Si O O O O O Si Si O O O O O O Si O O O O O O Hf O O O O O Hf O O Hf O Hf O O Hf O O O Hf Hf O Hf Hf O O Hf O O O O Hf Hf O Hf Hf Hf O O O O Hf O O O O O O O Hf O Hf Hf O O Hf O O O O Hf Hf Hf O Hf O O Pm O O La O Pm O O Pm La O O O O O Pm O La La O", "tags": "10011110111001011101001010100101101010011100011111101000111000010011101011221221211222222111112112122221121222212121111222111111212221212121112211111111111111111111", "positions_angstrom": [[7.579, 6.521, 14.315], [10.06, 7.42, 6.109], [2.42, 7.739, 7.247], [0.401, 4.672, 12.118], [2.37, 0.538, 11.902], [0.833, 3.449, 9.366], [3.717, 7.699, 9.421], [6.4, 3.985, 6.655], [5.996, 10.4, 10.662], [0.773, 8.905, 12.891], [7.839, 3.062, 10.98], [7.18, 6.887, 5.802], [9.618, 8.591, 7.16], [0.642, 7.318, 12.482], [2.889, 2.609, 8.171], [0.655, 9.256, 9.378], [0.155, 4.488, 10.426], [7.137, 5.201, 9.22], [6.654, 5.325, 5.712], [0.463, 5.954, 9.933], [2.307, 5.9, 5.451], [6.117, 7.909, 5.072], [4.456, 6.298, 9.915], [0.992, 3.598, 6.645], [3.973, 4.71, 9.766], [8.722, 7.001, 5.243], [1.071, 5.541, 14.478], [6.251, 1.048, 8.219], [8.091, 9.01, 7.525], [6.092, 0.627, 13.401], [3.432, 8.661, 8.097], [3.958, 0.809, 12.015], [1.432, 4.233, 16.658], [0.709, 1.144, 8.092], [5.842, 6.192, 9.09], [4.889, 4.062, 7.224], [0.231, 5.9, 13.172], [2.571, 5.163, 7.926], [4.986, 8.916, 5.697], [4.439, 7.063, 14.211], [1.476, 0.045, 9.02], [1.903, 0.834, 10.39], [0.806, 8.001, 5.204], [0.138, 6.085, 6.869], [6.625, 2.439, 6.074], [8.196, 2.865, 15.935], [7.734, 2.809, 12.569], [7.343, 7.7, 15.443], [6.733, 4.047, 10.35], [8.312, 6.154, 9.654], [5.178, 7.299, 12.802], [2.778, 10.134, 8.09], [1.81, 9.472, 15.769], [1.266, 2.675, 7.98], [3.678, 4.028, 8.291], [6.469, 0.862, 6.594], [4.596, 6.522, 11.525], [5.333, 10.479, 12.135], [9.253, 3.691, 10.607], [7.447, 4.266, 7.854], [7.717, 10.283, 6.538], [4.834, 8.659, 7.303], [3.55, 8.438, 5.01], [7.004, 0.436, 9.529], [1.484, 5.181, 6.7], [7.299, 7.582, 7.288], [2.147, 9.448, 12.227], [7.9, 9.604, 9.046], [9.187, 6.173, 13.825], [5.354, 0.035, 5.669], [5.123, 8.937, 12.631], [2.321, 7.546, 5.632], [5.201, 0.735, 19.91], [10.45, 4.09, 19.955], [3.793, 4.248, 23.939], [6.239, 7.743, 23.987], [7.863, 0.741, 20.337], [6.558, 5.991, 22.174], [7.675, 0.743, 22.454], [4.014, 3.634, 15.043], [3.838, 5.988, 21.978], [0.335, 6.231, 18.655], [6.2, 0.992, 16.264], [9.092, 9.49, 21.978], [7.676, 4.242, 22.46], [9.046, 7.743, 23.935], [3.792, 0.744, 23.93], [2.427, 7.74, 22.456], [6.234, 0.738, 23.979], [1.399, 0.623, 18.753], [1.982, 7.999, 16.484], [0.859, 9.143, 14.486], [9.125, 9.681, 19.828], [8.231, 5.472, 18.115], [9.04, 0.745, 23.931], [7.872, 2.471, 18.402], [1.721, 7.741, 18.497], [10.34, 5.99, 23.563], [2.863, 5.911, 18.258], [2.427, 4.242, 22.461], [5.092, 9.488, 23.558], [6.557, 2.493, 22.172], [1.312, 9.491, 22.176], [1.504, 4.216, 18.625], [5.327, 2.637, 18.226], [6.238, 4.238, 23.99], [2.739, 4.242, 20.287], [9.086, 2.496, 21.978], [5.089, 5.989, 23.566], [2.424, 0.743, 22.459], [3.837, 2.499, 21.98], [4.203, 5.969, 19.838], [7.678, 7.74, 22.46], [4.033, 2.464, 19.861], [1.308, 5.99, 22.169], [0.314, 9.107, 18.915], [1.588, 1.427, 13.002], [8.353, 7.729, 20.01], [9.27, 2.398, 19.849], [9.044, 4.248, 23.936], [3.84, 9.488, 21.974], [1.307, 2.491, 22.169], [2.836, 9.572, 18.438], [5.291, 7.68, 19.9], [2.571, 2.385, 18.398], [2.695, 0.768, 20.366], [6.491, 0.857, 18.261], [8.774, 0.271, 14.868], [10.339, 9.49, 23.565], [9.265, 5.799, 19.833], [0.989, 7.738, 23.986], [0.983, 0.743, 23.988], [5.089, 2.491, 23.565], [5.261, 4.228, 20.212], [0.987, 4.239, 23.986], [7.93, 4.23, 20.346], [3.796, 7.742, 23.928], [4.257, 9.436, 19.829], [10.338, 2.491, 23.563], [6.618, 4.132, 18.715], [5.606, 9.49, 18.012], [9.275, 1.249, 16.43], [6.563, 9.489, 22.166], [9.086, 5.993, 21.978], [9.752, 7.78, 10.234], [3.202, 10.204, 15.361], [5.506, 5.721, 18.095], [2.292, 2.144, 15.284], [9.988, 9.605, 12.231], [9.662, 4.58, 15.897], [0.016, 2.369, 15.138], [7.901, 1.564, 10.253], [6.893, 7.554, 17.894], [5.588, 9.627, 15.206], [7.198, 5.112, 14.985], [10.496, 2.187, 18.113], [0.987, 0.139, 16.652], [8.384, 10.298, 17.964], [10.45, 0.748, 20.19], [9.624, 1.284, 13.089], [2.719, 7.673, 20.284], [3.157, 5.704, 15.639], [6.304, 2.883, 14.601], [6.771, 6.92, 12.954]]}, "structure_after_r2SCAN": {"cell_angstrom": [10.5, 10.5, 29.0], "elements": "Si Si O O Si O O Si O Si Si Si O O O O Si Si O O O O Si O O O O O Si O Si O O O O O Si O Si O Si O O O O O O O O O Si O Si Si Si Si O Si O O O O O Si Si O O O O O O Si O O O O O O Hf O O O O O Hf O O Hf O Hf O O Hf O O O Hf Hf O Hf Hf O O Hf O O O O Hf Hf O Hf Hf Hf O O O O Hf O O O O O O O Hf O Hf Hf O O Hf O O O O Hf Hf Hf O Hf O O Pm O O La O Pm O O Pm La O O O O O Pm O La La O", "tags": "10011110111001011101001010100101101010011100011111101000111000010011101011221221211222222111112112122221121222212121111222111111212221212121112211111111111111111111", "positions_angstrom": [[7.708, 6.159, 14.17], [10.06, 7.42, 6.109], [2.42, 7.739, 7.247], [0.577, 4.431, 12.015], [2.43, 0.315, 11.834], [0.865, 3.385, 9.374], [3.74, 7.68, 9.414], [6.4, 3.985, 6.655], [6.027, 10.382, 10.617], [0.971, 8.627, 12.796], [7.925, 3.025, 10.926], [7.18, 6.887, 5.802], [9.618, 8.591, 7.16], [0.696, 7.061, 12.381], [2.889, 2.609, 8.171], [0.585, 9.262, 9.352], [0.2, 4.444, 10.366], [7.172, 5.189, 9.234], [6.654, 5.325, 5.712], [0.51, 5.909, 9.889], [2.307, 5.9, 5.451], [6.117, 7.909, 5.072], [4.493, 6.272, 9.861], [0.992, 3.598, 6.645], [3.975, 4.696, 9.76], [8.722, 7.001, 5.243], [1.182, 5.267, 14.379], [6.251, 1.048, 8.219], [8.091, 9.01, 7.525], [6.284, 0.462, 13.27], [3.432, 8.661, 8.097], [3.998, 0.644, 12.035], [1.634, 3.724, 16.442], [0.709, 1.144, 8.092], [5.855, 6.134, 9.021], [4.889, 4.062, 7.224], [0.35, 5.635, 13.068], [2.571, 5.163, 7.926], [4.986, 8.916, 5.697], [4.678, 6.873, 14.144], [1.454, 0.02, 8.997], [1.927, 0.77, 10.382], [0.806, 8.001, 5.204], [0.138, 6.085, 6.869], [6.625, 2.439, 6.074], [8.155, 2.792, 15.998], [7.953, 2.648, 12.498], [7.68, 7.178, 15.462], [6.77, 4.017, 10.376], [8.281, 6.205, 9.709], [5.346, 7.164, 12.723], [2.778, 10.134, 8.09], [2.458, 8.905, 15.529], [1.266, 2.675, 7.98], [3.678, 4.028, 8.291], [6.469, 0.862, 6.594], [4.734, 6.417, 11.461], [5.386, 10.338, 12.091], [9.244, 3.763, 10.482], [7.447, 4.266, 7.854], [7.717, 10.283, 6.538], [4.834, 8.659, 7.303], [3.55, 8.438, 5.01], [7.034, 0.421, 9.496], [1.484, 5.181, 6.7], [7.299, 7.582, 7.288], [2.262, 9.199, 11.998], [7.93, 9.587, 9.047], [9.301, 5.752, 13.73], [5.354, 0.035, 5.669], [5.278, 8.777, 12.511], [2.321, 7.546, 5.632], [5.649, 0.057, 19.824], [10.952, 3.396, 19.635], [4.324, 3.565, 23.691], [6.77, 7.06, 23.738], [8.358, 0.057, 20.118], [7.089, 5.308, 21.926], [8.206, 0.06, 22.206], [4.134, 3.105, 14.909], [4.368, 5.305, 21.73], [0.87, 5.639, 18.543], [6.96, 0.487, 16.25], [9.623, 8.807, 21.729], [8.207, 3.559, 22.212], [9.577, 7.06, 23.687], [4.323, 0.061, 23.681], [2.958, 7.057, 22.208], [6.765, 0.055, 23.731], [1.855, -0.029, 18.476], [2.532, 7.42, 16.252], [1.341, 8.651, 14.362], [9.638, 8.974, 19.59], [8.771, 4.972, 17.851], [9.571, 0.062, 23.683], [8.373, 1.682, 18.175], [2.241, 7.129, 18.252], [10.871, 5.308, 23.315], [3.382, 5.285, 17.957], [2.958, 3.559, 22.212], [5.623, 8.806, 23.31], [7.088, 1.81, 21.924], [1.843, 8.808, 21.928], [2.009, 3.691, 18.382], [5.803, 1.908, 18.047], [6.768, 3.555, 23.742], [3.253, 3.614, 20.043], [9.617, 1.813, 21.73], [5.62, 5.306, 23.318], [2.955, 0.06, 22.21], [4.368, 1.816, 21.732], [4.756, 5.281, 19.56], [8.209, 7.057, 22.212], [4.494, 1.825, 19.598], [1.839, 5.307, 21.921], [0.795, 8.464, 18.618], [1.6, 1.054, 13.021], [8.826, 7.042, 19.846], [9.79, 1.716, 19.593], [9.575, 3.565, 23.688], [4.371, 8.805, 21.726], [1.838, 1.808, 21.921], [3.301, 8.928, 18.241], [5.806, 7.031, 19.68], [2.956, 1.809, 18.132], [3.16, 0.141, 20.108], [6.953, 0.098, 18.249], [8.994, -0.121, 14.693], [10.87, 8.807, 23.317], [9.751, 5.138, 19.595], [1.52, 7.056, 23.738], [1.514, 0.06, 23.739], [5.62, 1.808, 23.317], [5.775, 3.554, 19.895], [1.518, 3.556, 23.738], [8.432, 3.542, 20.024], [4.327, 7.059, 23.68], [4.712, 8.756, 19.611], [10.869, 1.808, 23.315], [7.149, 3.458, 18.297], [5.933, 8.863, 17.777], [9.138, 1.039, 16.292], [7.094, 8.806, 21.918], [9.617, 5.31, 21.729], [9.846, 7.688, 10.273], [3.832, 9.621, 15.086], [6.058, 5.102, 17.871], [2.371, 1.664, 15.297], [10.135, 9.346, 12.255], [9.944, 4.231, 15.731], [-0.086, 2.11, 15.019], [7.977, 1.538, 10.177], [7.356, 7.011, 17.824], [6.255, 9.249, 15.016], [7.053, 4.79, 14.591], [10.797, 1.354, 17.755], [1.742, -0.433, 16.443], [8.636, 9.312, 17.873], [10.94, 0.082, 19.953], [9.708, 1.015, 12.968], [3.236, 7.01, 20.038], [3.427, 5.272, 15.278], [6.382, 2.666, 14.435], [6.965, 6.884, 12.919]]}, "notes_on_the_results": {"known_limit": "Where our DFT code holds a lanthanide's 4f shell in the core, it uses pslibrary's PAW files with an added f projector. That projector was set by agreement with VASP, so a repeat in VASP isn't wholly independent. "}, "run_times": ["melt and quench of 2 cells with the learned potential PET-MAD, 64 runs (164 atoms): 2,078 to 4,706 s each on 4 vCPUs (AMD EPYC, Intel Xeon).", "r²SCAN relaxation in our DFT code, 128 runs (164 atoms): 149 to 1,070 s each on 16 vCPUs (AMD EPYC, Intel Xeon).", "HSE06 single point in our DFT code, 4 runs (164 atoms): 526 to 915 s each on 16 vCPUs (AMD EPYC, Intel Xeon)."]}